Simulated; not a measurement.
{"material": "amorphous Si₆₇La₂₆Al₇ oxide", "family": "silicate glasses and oxynitrides", "design": {"base": "Si", "second": "Al", "second_percent": 7, "third": "La", "third_percent": 26, "fourth": null, "fourth_percent": 0, "nitrogen": 0}, "nominal_atomic_percent": {"Al": 2.47, "La": 9.17, "O": 64.73, "Si": 23.63}, "method": "One cell of this glass, which learned potentials quenched from the melt and DFT then relaxed. One cell's values scatter about the glass's. Springs kept the hot anions from pairing. So fast a quench leaves more disorder than a real glass has, and the composition may really crystallise or unmix. VASP then calculated the cells in r²SCAN+rVV10 at one k-point, without spin. A cell counts as relaxed if no force is over 0.15 eV/Å. A learned potential proposes how the ions follow a strain or a field, and directions in which it slides are pinned. That can leave one cell's modulus a fifth too high. The moduli are Voigt's averages, an upper bound. Neighbours are counted within 1.32 times the cation's usual distance to its three nearest anions, and their means are over the cations. The mean bond length averages each kind of bond's median. The formation energy is from the elements' crystals and molecules, whose runs had their own cutoff and k-meshes, with no correction. The electrons' responses are plain r²SCAN's. The spectrum is of independent electrons on a finer mesh, with the empty bands raised by HSE06's shift. Tauc's line is fitted where α is 30,000 to 200,000 per cm, and no gap is given where it ends well below the cells' lowest transitions. The index is at 633 nm, from ε∞ in a finite field, with that spectrum's dispersion.", "check_against_measurements": {"summary": "Against measurements on dense films and bulk glasses of oxides and oxynitrides, this method's mean error, and its root-mean-square error in a change, were: density 1% low and 5% (45 cases); Young's modulus 18% low and 21% (29 cases); index 1% high and 3% (34 cases); dielectric constant κ 3% low and 37% (76 cases); Tauc gap 13% low and 23% (31 cases, and 1 with no value). Over amorphous materials of all sorts, they were 1% high and 2% for 50 bond lengths, and 1% high and 13% for 53 coordination numbers. No formation energy or thermal conductivity was compared.", "properties": {"density": {"bar": "met", "least_change_taken_as_resolved": "12%"}, "Young's modulus": {"bar": "missed, with an error in a change of 21% (23% among films), against a bar of 11% and 64% for predicting no change", "least_change_taken_as_resolved": "26%"}, "refractive index": {"bar": "missed, with an error in a change of 4.1% among films, against a bar of 3.5% and 19% for predicting no change", "least_change_taken_as_resolved": "7%"}, "dielectric constant κ": {"bar": "missed, with an error in a change of 37% (45% among films), against a bar of 15% and 90% for predicting no change", "least_change_taken_as_resolved": "57%"}, "Tauc gap": {"bar": "missed, with an error in a change of 23%, against a bar of 9% and 39% for predicting no change", "least_change_taken_as_resolved": "26%"}, "mean bond length": {"bar": "missed, with an error in a change of 2.7% among films, against a bar of 2% and 22% for predicting no change", "least_change_taken_as_resolved": "4%"}, "mean coordination number": {"bar": "missed, with an error in a change of 13% (15% among films), against a bar of 10% and 69% for predicting no change", "least_change_taken_as_resolved": "17%"}}}, "atoms_in_the_cell": {"Al": 3, "La": 9, "O": 66, "Si": 24}, "density_g_per_cm3": 3.555, "youngs_modulus_gpa": 63.726, "mean_coordination": 4.667, "mean_bond_length_angstrom": 1.946, "formation_energy_ev_per_atom": -3.198, "bulk_modulus_gpa": 36.18, "shear_modulus_gpa": 26.411, "failures": [], "structure_from_the_learned_potential": {"cubic_cell_side_angstrom": 11.267, "positions_angstrom": {"Al": [[5.858, 8.388, 2.527], [0.078, 7.423, 1.855], [9.733, 9.028, 9.442]], "La": [[4.592, 6.543, 6.593], [6.897, 4.51, 10.653], [10.7, 11.035, 1.883], [0.201, 7.314, 6.884], [5.585, 10.305, 5.001], [6.162, 8.428, 9.643], [9.327, 0.49, 4.984], [8.713, 7.992, 4.013], [2.43, 8.96, 0.551]], "O": [[2.382, 9.377, 7.054], [8.853, 0.819, 0.853], [6.424, 8.123, 7.157], [4.471, 7.469, 1.938], [7.767, 6.937, 10.818], [0.735, 7.178, 0.234], [5.294, 5.389, 3.408], [9.121, 7.893, 6.426], [5.237, 10.04, 2.51], [1.081, 8.362, 5.111], [9.612, 7.229, 1.736], [9.818, 1.974, 3.194], [0.752, 6.181, 2.834], [0.526, 3.874, 8.189], [3.086, 5.193, 2.002], [2.927, 1.67, 4.459], [10.511, 7.461, 9.243], [5.992, 10.034, 11.245], [4.308, 10.179, 8.8], [8.131, 2.167, 9.821], [1.323, 5.986, 9.331], [0.887, 4.133, 1.144], [7.783, 10.061, 5.998], [2.801, 2.179, 11.232], [10.408, 5.25, 10.694], [2.403, 5.613, 7.116], [8.866, 0.786, 7.696], [6.45, 8.194, 4.152], [8.886, 4.243, 4.197], [2.984, 3.927, 9.208], [0.429, 0.374, 4.299], [10.428, 2.683, 11.015], [3.786, 11.118, 0.642], [9.56, 4.247, 1.655], [6.349, 0.509, 8.69], [10.69, 5.646, 5.582], [3.808, 1.469, 8.886], [8.177, 9.144, 8.612], [5.216, 3.112, 10.368], [1.65, 2.925, 6.188], [7.12, 0.802, 3.971], [5.456, 5.404, 0.743], [8.491, 4.805, 6.737], [7.083, 2.707, 7.442], [4.735, 0.349, 6.623], [10.619, 9.974, 8.171], [6.325, 5.162, 8.247], [4.065, 7.711, 8.508], [5.884, 1.11, 1.572], [9.334, 9.069, 11.16], [1.542, 3.814, 3.673], [9.434, 10.013, 3.543], [10.127, 0.43, 9.906], [1.294, 11.108, 0.132], [0.703, 9.028, 2.034], [2.008, 0.812, 2.3], [7.397, 8.321, 1.725], [7.504, 2.996, 2.316], [3.729, 4.121, 5.076], [0.14, 1.242, 7.602], [10.269, 3.019, 6.112], [6.136, 4.478, 5.687], [3.858, 8.281, 5.271], [2.052, 8.956, 9.625], [2.77, 10.407, 4.442], [5.395, 2.708, 3.666]], "Si": [[7.905, 8.793, 7.012], [5.347, 10.917, 1.131], [1.561, 4.872, 2.44], [0.319, 2.76, 7.041], [10.685, 4.071, 0.509], [9.013, 3.297, 2.86], [3.13, 9.056, 8.472], [2.448, 3.154, 4.826], [5.205, 4.107, 4.391], [7.567, 1.513, 8.41], [2.439, 0.791, 0.71], [1.966, 0.479, 3.923], [6.529, 1.817, 2.879], [10.331, 0.272, 8.322], [3.74, 2.691, 9.965], [4.566, 5.836, 1.982], [9.635, 4.478, 5.626], [4.768, 0.376, 8.197], [8.524, 7.857, 0.661], [9.314, 1.515, 10.807], [2.464, 9.091, 5.401], [7.004, 4.296, 7.085], [0.087, 6.484, 10.215], [1.897, 4.793, 8.399]]}}, "structure_relaxed_by_dft": {"cubic_cell_side_angstrom": 11.266, "positions_angstrom": {"Al": [[5.854, 8.385, 2.525], [0.084, 7.416, 1.85], [9.732, 9.034, 9.441]], "La": [[4.611, 6.537, 6.571], [6.889, 4.516, 10.649], [10.693, 11.048, 1.88], [0.21, 7.322, 6.889], [5.597, 10.29, 5.014], [6.161, 8.458, 9.608], [9.338, 0.503, 4.995], [8.711, 7.982, 3.99], [2.422, 8.971, 0.553]], "O": [[2.392, 9.343, 7.045], [8.82, 0.807, 0.857], [6.417, 8.158, 7.122], [4.468, 7.474, 1.921], [7.761, 6.947, 10.806], [0.751, 7.161, 0.237], [5.28, 5.416, 3.431], [9.123, 7.894, 6.405], [5.246, 10.041, 2.53], [1.075, 8.358, 5.099], [9.617, 7.232, 1.721], [9.834, 1.978, 3.181], [0.739, 6.171, 2.833], [0.531, 3.879, 8.189], [3.08, 5.194, 2.011], [2.933, 1.666, 4.454], [10.501, 7.468, 9.251], [5.955, 10.007, 11.257], [4.295, 10.179, 8.804], [8.127, 2.17, 9.818], [1.317, 6.011, 9.292], [0.89, 4.117, 1.147], [7.804, 10.085, 5.99], [2.809, 2.185, 11.239], [10.422, 5.241, 10.68], [2.429, 5.611, 7.104], [8.868, 0.788, 7.703], [6.455, 8.175, 4.149], [8.887, 4.234, 4.207], [2.98, 3.936, 9.221], [0.427, 0.374, 4.33], [10.411, 2.673, 11.038], [3.771, 11.119, 0.676], [9.567, 4.271, 1.661], [6.341, 0.505, 8.7], [10.708, 5.631, 5.603], [3.797, 1.473, 8.885], [8.188, 9.147, 8.593], [5.226, 3.1, 10.357], [1.655, 2.912, 6.193], [7.122, 0.826, 3.982], [5.465, 5.377, 0.776], [8.494, 4.801, 6.746], [7.076, 2.7, 7.434], [4.731, 0.339, 6.621], [10.627, 9.974, 8.174], [6.316, 5.165, 8.236], [4.084, 7.709, 8.516], [5.884, 1.107, 1.571], [9.324, 9.082, 11.157], [1.538, 3.805, 3.678], [9.436, 10.016, 3.542], [10.111, 0.425, 9.917], [1.281, 11.124, 0.129], [0.702, 9.025, 2.029], [1.982, 0.816, 2.305], [7.394, 8.306, 1.733], [7.517, 2.999, 2.305], [3.735, 4.113, 5.085], [0.147, 1.243, 7.621], [10.267, 3.007, 6.117], [6.147, 4.475, 5.68], [3.861, 8.267, 5.246], [2.043, 8.939, 9.622], [2.769, 10.403, 4.439], [5.392, 2.726, 3.637]], "Si": [[7.913, 8.804, 6.991], [5.336, 10.912, 1.146], [1.557, 4.861, 2.445], [0.324, 2.757, 7.046], [10.685, 4.072, 0.51], [9.023, 3.305, 2.858], [3.13, 9.043, 8.474], [2.45, 3.149, 4.831], [5.205, 4.111, 4.39], [7.56, 1.511, 8.41], [2.43, 0.802, 0.716], [1.961, 0.479, 3.928], [6.533, 1.827, 2.87], [10.335, 0.272, 8.335], [3.739, 2.695, 9.965], [4.559, 5.837, 1.993], [9.641, 4.472, 5.635], [4.758, 0.378, 8.198], [8.517, 7.865, 0.656], [9.293, 1.511, 10.816], [2.467, 9.078, 5.384], [7.003, 4.292, 7.083], [0.094, 6.488, 10.206], [1.908, 4.799, 8.39]]}}, "run_times": ["melt and quench on the learned potential PET-MAD-S 1.6 (with VASP's single points, to correct its pressure), 6 runs (102 atoms): 6,879 to 8,539 s each on 4 vCPUs (AMD EPYC).", "r²SCAN+rVV10 relaxation in VASP, 6 runs (102 atoms): 316 to 727 s each on 16 vCPUs (AMD EPYC, Intel Xeon).", "r²SCAN response to a field in VASP, 4 runs (102 atoms): 2,074 to 3,772 s each on 16 vCPUs (AMD EPYC).", "r²SCAN+rVV10 force constants in VASP, 4 runs (102 atoms): 959 to 1,322 s each on 16 vCPUs (AMD EPYC).", "r²SCAN+rVV10 elastic constants in VASP, 6 runs (102 atoms): 945 to 2,403 s each on 16 vCPUs (AMD EPYC, Intel Xeon).", "HSE06 levels in VASP, 4 runs (102 atoms): 186 to 326 s each on 16 vCPUs (AMD EPYC, Intel Xeon).", "r²SCAN optical spectrum in VASP, 4 runs (102 atoms): 582 to 2,141 s each on 16 vCPUs (AMD EPYC, Intel Xeon).", "r²SCAN response to a field in VASP (again, by damped steps, as the Born charges had missed their sum rule) (102 atoms): 3,653 s on 16 vCPUs (Intel Xeon)."]}